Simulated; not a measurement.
{"formula": "Sb2Te3", "space_group": "R-3m", "property": "the elastic constants, and the bulk, shear and Young's moduli", "method": {"name": "small strains, starting from the crystal as relaxed in r²SCAN+D4", "program": "our DFT code", "run_in": "r²SCAN+D4", "as_run": ["Our DFT code strained the relaxed crystal, in r²SCAN+D4."], "by_quantity": ["bulk modulus: r²SCAN+D4, Hill's mean"], "in_general": "The cell is strained slightly along each independent direction, its atoms are relaxed, and the elastic constants are read from the stresses, in the ground state's own method and magnetic order. The moduli are Hill's means for a dense polycrystal at 0 K. They say how a perfect crystal gives at first, and nothing of when it yields or breaks. Our DFT code, VASP or ABINIT gives the forces and stresses, and our own scripts fit the constants to them. Outside our DFT code they also relax the atoms, and they correct VASP's stress for its cutoff."}, "notes": ["Our DFT code strained the relaxed crystal, in r²SCAN+D4."], "values": {"bulk_modulus_in_GPa": 28, "shear_modulus_in_GPa": 19, "Young's_modulus_in_GPa": 46}, "structure": {"cell": {"a": 4.287, "c": 31.203}, "sites": [["Sb", "6c", 0, 0, 0.3968], ["Te", "3a", 0, 0, 0], ["Te", "6c", 0, 0, 0.2157]], "relaxed_in": "r²SCAN+D4", "starting_structure": "a measured one from the Crystallography Open Database"}, "notes_on_the_results": {"notes": ["Elastic constants in GPa (atoms relaxed under strains of about 1%, x along a and y in the plane of a and b): C₁₁ = 74.8, C₁₂ = 18.6, C₁₃ = 16.3, C₃₃ = 29.3, C₄₄ = 17.6, C₁₄ = −9.0.", "A polycrystal, by Hill's mean: bulk modulus 28.4 GPa, shear modulus 18.7 GPa, Young's modulus 46.1 GPa, Poisson's ratio 0.23.", "A scan of these strained cells with the program dftd4 found no sharp step in D4."]}, "run_times": {"this_calculation": ["Our DFT code, r²SCAN+D4 relaxation in a fixed cell for the elastic constants, 5 runs (5 atoms, 16×16×16 k-mesh): from 1.8 min (3 steps) to 17 min (5 steps) on 16 vCPUs (Intel Xeon), summing to 36 min.", "Our DFT code, r²SCAN+D4 single point for the elastic constants (5 atoms, 16×16×16 k-mesh): 34 s on 16 vCPUs (Intel Xeon).", "dftd4, D4 dispersion coefficients under strain (5 atoms): 1 s on 4 vCPUs (AMD EPYC).", "Together these used 9.6 vCPU-hours."]}}